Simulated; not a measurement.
{"series": "Guests put into the same voids of amorphous W₃₆Si₁₄N₅₀, in which only the guest changes", "guest": "Si", "host": "amorphous W₃₆Si₁₄N₅₀", "what": "One extra Si atom, put in turn into each cell's roomiest void and the roomiest that lies 4.5 Å or more from that, and the lowest way that was found out of the place in which it comes to rest. That can be the site of a host atom, which it has pushed away. These are single hops, often uphill or with neighbours moving too, and not a path across the film.", "method": "Plane-wave PAW DFT in our DFT code, in neutral cells at the host's own lattice, with a Gaussian smearing of 0.1 eV and no vibrational terms. r²SCAN relaxed the atoms to about 0.025 eV/Å, and ran climbing-image elastic bands to 0.06, at the one k-point (¼, ¼, ¼) and without the program's default test that a top has only one unstable direction. Its energies are single points with a search for lower electronic states, on a shifted 2×2×2 mesh, with a smooth cutoff centred on 510 eV, and are extrapolated to no smearing. PBEsol and RPBE have the same structures, scaled to the host's volume in that functional, with no relaxation or search of their own, so a very low barrier can come out negative. They start from r²SCAN's state, or for a foreign guest from V to Ni afresh, with a moment on it.", "search": "The learned potential PET-MAD-S 1.6 let the guest fall, up to six times, to any lower state that it found within 2 Å or behind a barrier under 0.3 eV. It then pulled it in up to 16 directions until it rested in a well 2 Å or more away, and relaxed up to six of those paths. r²SCAN ran up to four of the lowest. From r²SCAN's start, another learned potential then made bands to up to 32 points around the guest, and r²SCAN ran up to three of the lowest. Where r²SCAN met a lower start, both searches proposed again from there, for up to six rounds in all. r²SCAN's lowest band from the last start that moves the guest 1.8 Å or more is given, with any that ends in a well preferred.", "definitions": "The solution energy is the cell's with the guest, less the host's and that of an atom of the guest's element. Where the host relaxed to a lower state once the guest was taken out, that state is the reference (host_settled_by_eV). The barrier is the path's top over its start, and the top over the element is the sum of those two. Any settling of the glass along the path counts in its top and end. An element's reference is its crystal, relaxed in each functional: diamond-type Si. A rate is (kT/h) exp(−barrier/kT), with that prefactor assumed, for a guest that is already at the start. It ignores the hop back, and so is no rate of diffusion. Neighbours lie within 0.45 Å of the sum of the two covalent radii. Charges and volumes are Bader's, and are null where the program warned of unstable basins at or beside the guest, and for Be, whose charges proved erratic. Moments are Hirshfeld's, and in a host that is otherwise no magnet a small one on the cell alone may be an artefact. atoms_near lists those within 3.6 Å of the guest, by their x, y and z from it in Å. band is at the one k-point, and gives each image's distance of the guest from its start in Å, and its energy in eV. Of the other bands, an unfinished one was usually stopped as too high, so its top is no saddle, and one to no well ends under 0.05 eV below its top. band's_warnings are the program's own codes. estimated_change_at_a_relaxed_volume_eV comes from the pressures and the bulk modulus, and isn't included in any value.", "lab_check": "This missed its check. It rests on three loose measurements of Cu's activation energy, with a mark of 25% on average. The last probably includes the energy of solution, and our mean top over the element is 58% under it. We found no value that we could use for amorphous Ta–N, Ta–Si–N, Ti–Si–N, W–N or a carbide. In 32 scored cases in metallic glasses the same barrier was on average 53% off, and too low in all. So these single hops' barriers and rates shouldn't be taken for those of long-range diffusion. No solution energy was checked.", "known_errors": "Sites differ, so in nitrides and carbides a case's mean solution energy has a standard error of about 0.24 eV (34% of its typical size), and its mean barrier one of 0.23 eV (18%). In other hosts those are 0.16 eV (26%) and 0.18 eV (16%). A missed path leaves a barrier too high, and a missed site leaves a solution energy too high and usually its barrier too low. A settling of the glass that no run exposed counts as binding, and leaves a solution energy too low. The later rounds of the search lowered the first round's top by over 0.1 eV in 161 of 791 voids. In 5% of hops the motion across the top is chiefly the host's, so the barrier of the guest's own step may differ. In 15 cases, a search twice as hard from another seed moved 90 solution energies by a mean of 0.24 eV (31% of their mean size): 22 down and 14 up by over 0.1 eV, and at worst by 2.0. It moved 88 barriers by a mean of 0.29 eV (22% of their mean size): 22 down and 24 up by over 0.1 eV, and at worst by 2.5. It moved those 15 cases' mean barriers by a mean of 0.16 eV (12% of their mean size). Going from the one k-point to the mesh moved 1309 barriers of voids and vacancies by a mean of 0.05 eV (5% of their mean size), and a 3×3×3 mesh then moved 16 voids' barriers by a mean of 0.02 eV (1% of their mean size). VASP's r²SCAN, on the same structures, differed from 23 barriers by a mean of 0.005 eV (0.5% of their mean size). The test of a top's order left 13 voids' barriers unchanged, 12 of them in metallic glasses. Three more, in trial cells of nitrides, gave no comparison, as the repeat found a lower start. No larger cell was tried.", "the_host": {"cells": "3 periodic cells with no surface, chosen from four or five for a low energy and no strong Bragg peak, though so small a cell can be partly ordered or demixed. Learned potentials quenched them from the melt (NEP89, under 1 GPa, at about 100 K/ps; PET-MAD-S 1.6 at about 200 K/ps), with springs to keep hot anions from pairing. The learned PET-MAD-S 1.6 annealed each briefly and kept whichever of 410 or more local disturbances, swaps of unlike atoms among them, lowered it, and r²SCAN relaxed it to about zero stress. Such a glass can still settle further, and a deposited film can be more porous, less pure or crystalline.", "atoms_in_a_cell": {"N": 56, "Si": 16, "W": 40}, "in_r²SCAN_without_spin": {"density_g_cm3": 10.64, "one_cell's_rough_bulk_modulus_GPa": 210, "states_at_the_Fermi_level_per_eV_and_atom": 0.23}}, "over_the_voids": {"top_over_the_element_eV": {"count": 6, "mean": {"r²SCAN": 1.34, "PBEsol": 0.95, "RPBE": 1.36}, "r²SCAN's_range": [2.59], "r²SCAN's_standard_error": 0.53, "methods'_agreement_beyond_0.05_eV": {"on_each_member's_sign": {"agree": 5, "disagree": 1}, "on_each_pair's_order": {"agree": 15, "disagree": 0}}}}, "voids": [{"cell": 1, "top_over_the_element_eV": {"r²SCAN": 1.64, "PBEsol": 0.99, "RPBE": 1.64}, "in_r²SCAN": {"start's_distance_from_the_void_Å": 4.0, "at_the_start": {"neighbours": {"N": {"count": 2, "shortest_Å": 1.74, "mean_Å": 1.8}, "W": {"count": 5, "shortest_Å": 2.44, "mean_Å": 2.73}}, "charge_e": 1.35, "volume_Å³": 10.8, "moment_μB": 0.0, "cell's_moment_μB": 0.2, "atoms_near": "N 0.09 0.45 1.68; N -1.83 0.26 -0.16; N -0.35 -0.99 -2.12; W 0.92 0.80 -2.12; W -1.32 -1.17 1.74; W -0.48 -2.57 -0.86; W -1.76 2.30 -0.28; W -2.03 0.36 -2.25; N 2.83 -0.01 -1.22; Si 1.15 2.81 -0.54; N -1.72 -2.70 0.65; W -1.13 1.90 2.52; N -0.14 3.30 0.59; N 2.29 -2.51 0.54; N 2.52 2.43 0.44; Si 3.46 0.98 0.06"}, "host_atoms_displaced_over_1_Å_at_the_start": {"Si": 1}, "rise_in_the_cell's_pressure_on_insertion_GPa": 0.5, "estimated_change_at_a_relaxed_volume_eV": {"solution_energy": 0.0, "barrier": -0.01}, "at_the_top": {"neighbours": {"N": {"count": 2, "shortest_Å": 1.83, "mean_Å": 1.93}, "Si": {"count": 1, "shortest_Å": 2.6, "mean_Å": 2.6}, "W": {"count": 4, "shortest_Å": 2.67, "mean_Å": 2.88}}, "charge_e": 1.21, "volume_Å³": 11.9, "moment_μB": 0.0}, "moving_most_across_the_top": "the guest", "at_the_end": {"neighbours": {"N": {"count": 2, "shortest_Å": 1.8, "mean_Å": 1.82}, "Si": {"count": 1, "shortest_Å": 2.56, "mean_Å": 2.56}, "W": {"count": 4, "shortest_Å": 2.5, "mean_Å": 2.75}}, "charge_e": 1.26, "volume_Å³": 11.6, "moment_μB": 0.0}, "jump_Å": 2.39, "neighbours_left_behind": 5, "other_atoms_that_moved_over_1_Å": ["N 1.4", "N 1.1"], "band": [[0.0, 0.0], [0.0, 0.89], [0.2, 1.14], [0.8, 1.5], [1.1, 1.13], [1.1, 0.82], [1.1, 0.97], [1.6, 1.73], [2.1, 1.39], [2.4, 1.31]], "other_bands'_tops_eV": ["1.98", "1.90 (unfinished)", "1.98 (unfinished)", "1.98 (unfinished)", "2.35 (unfinished)"], "moved_with_spin": false, "rise_in_the_cell's_pressure_from_start_to_top_GPa": 0.43}}, {"cell": 1, "top_over_the_element_eV": {"r²SCAN": 2.1, "PBEsol": 1.7, "RPBE": 1.93}, "in_r²SCAN": {"start's_distance_from_the_void_Å": 1.2, "at_the_start": {"neighbours": {"N": {"count": 2, "shortest_Å": 1.74, "mean_Å": 1.82}, "Si": {"count": 1, "shortest_Å": 2.38, "mean_Å": 2.38}, "W": {"count": 3, "shortest_Å": 2.64, "mean_Å": 2.74}}, "charge_e": 1.37, "volume_Å³": 11.7, "moment_μB": 0.0, "atoms_near": "N 1.55 -0.67 0.43; N -0.63 -0.80 -1.59; Si -1.28 -1.97 -0.34; W -0.53 2.41 0.93; W 1.21 0.72 2.39; W 0.39 -2.35 1.49; N 1.40 2.39 0.69; N 0.06 -0.89 2.80; N -0.96 1.35 2.48; N -1.64 2.45 -0.64; Si 0.43 -2.17 -2.20; N 0.16 -3.03 -0.72; N 2.04 1.27 -2.16; W 3.19 -0.23 -0.89; W -1.94 -0.77 2.60; Si -1.99 -0.32 -2.71; N 1.85 -1.32 -2.56; N -3.18 0.18 -1.46"}, "host_atoms_displaced_over_1_Å_at_the_start": {}, "rise_in_the_cell's_pressure_on_insertion_GPa": 1.23, "estimated_change_at_a_relaxed_volume_eV": {"solution_energy": -0.03, "barrier": -0.11}, "at_the_top": {"neighbours": {"N": {"count": 1, "shortest_Å": 2.23, "mean_Å": 2.23}, "Si": {"count": 1, "shortest_Å": 2.2, "mean_Å": 2.2}, "W": {"count": 3, "shortest_Å": 2.54, "mean_Å": 2.67}}, "charge_e": null, "moment_μB": 0.0, "atoms_near": "Si 0.33 -1.95 -0.95; N -1.36 0.39 -1.72; W -0.21 -0.80 2.41; W 1.07 2.35 0.66; N 0.81 1.27 2.29; N -0.03 2.66 -0.87; W -2.47 -1.28 0.36; Si -1.58 2.10 -1.40; N -2.22 -0.06 2.05; N -1.12 -2.75 -0.59; N 0.66 -1.34 -2.64; Si -0.42 -0.07 -3.07; W 2.21 -2.22 1.16; N 1.79 -1.03 2.64; N 3.29 -0.81 0.27; W -0.65 -3.11 1.45; W 2.89 0.61 2.03"}, "moving_most_across_the_top": "the guest", "at_the_end": {"neighbours": {"N": {"count": 1, "shortest_Å": 1.89, "mean_Å": 1.89}, "Si": {"count": 1, "shortest_Å": 2.23, "mean_Å": 2.23}, "W": {"count": 3, "shortest_Å": 2.58, "mean_Å": 2.7}}, "charge_e": 0.78, "volume_Å³": 14.7, "moment_μB": 0.0}, "jump_Å": 2.16, "neighbours_left_behind": 4, "other_atoms_that_moved_over_1_Å": [], "band": [[0.0, 0.0], [0.0, 0.15], [0.1, 0.28], [0.5, 0.2], [1.2, 0.35], [1.8, 0.61], [2.2, 0.5]], "other_bands'_tops_eV": ["0.61", "1.02", "1.02", "1.16 (unfinished)", "1.61 (unfinished)"], "moved_with_spin": false, "rise_in_the_cell's_pressure_from_start_to_top_GPa": 1.41}}, {"cell": 2, "doubts": ["Some of these results are doubtful; see the notes after them."], "top_over_the_element_eV": {"r²SCAN": -0.21, "PBEsol": -0.22, "RPBE": 0.06}, "in_r²SCAN": {"start's_distance_from_the_void_Å": 1.3, "at_the_start": {"neighbours": {"N": {"count": 3, "shortest_Å": 1.76, "mean_Å": 1.8}, "Si": {"count": 1, "shortest_Å": 2.52, "mean_Å": 2.52}, "W": {"count": 2, "shortest_Å": 2.58, "mean_Å": 2.75}}, "charge_e": null, "moment_μB": 0.0, "atoms_near": "N -0.21 -0.86 -1.52; N -1.35 1.16 0.25; N 0.93 1.48 -0.54; Si -0.59 2.28 -0.88; W 1.29 -0.99 2.01; N 2.59 -0.07 0.54; W 1.87 1.68 1.49; Si -0.02 -2.60 -1.39; Si -3.05 1.09 0.19; W 2.88 1.32 -1.11; N -0.94 -3.31 -0.10; N 1.68 -2.86 -1.04; W -0.22 -0.27 -3.46; N -0.47 -1.47 3.15; W -1.03 -2.90 1.83"}, "host_atoms_displaced_over_1_Å_at_the_start": {"N": 1, "W": 1}, "rise_in_the_cell's_pressure_on_insertion_GPa": 0.97, "estimated_change_at_a_relaxed_volume_eV": {"solution_energy": -0.01, "barrier": -0.11}, "at_the_top": {"neighbours": {"N": {"count": 4, "shortest_Å": 1.79, "mean_Å": 1.81}, "W": {"count": 4, "shortest_Å": 2.86, "mean_Å": 2.98}}, "charge_e": 2.97, "volume_Å³": 4.6, "moment_μB": 0.0}, "moving_most_across_the_top": "the guest", "at_the_end": {"neighbours": {"N": {"count": 4, "shortest_Å": 1.72, "mean_Å": 1.74}, "W": {"count": 2, "shortest_Å": 2.67, "mean_Å": 2.87}}, "charge_e": 3.17, "volume_Å³": 3.4, "moment_μB": 0.0}, "jump_Å": 2.16, "neighbours_left_behind": 5, "other_atoms_that_moved_over_1_Å": [], "band": [[0.0, 0.0], [0.0, 0.11], [0.1, 0.24], [0.5, 0.89], [0.9, 1.14], [1.2, 1.21], [1.4, 1.17], [1.7, 1.57], [1.9, 1.34], [2.2, 1.5], [2.2, 1.36]], "other_bands'_tops_eV": ["2.14 (unfinished)", "3.09 (unfinished)", "3.61 (unfinished)"], "moved_with_spin": false, "rise_in_the_cell's_pressure_from_start_to_top_GPa": 1.72}, "notes_on_the_results": {"doubts": ["The guest was still finding lower places when its search ended, so fewer ways out of the last were tried."]}}, {"cell": 2, "top_over_the_element_eV": {"r²SCAN": 2.29, "PBEsol": 1.76, "RPBE": 2.15}, "in_r²SCAN": {"start's_distance_from_the_void_Å": 1.4, "at_the_start": {"neighbours": {"N": {"count": 4, "shortest_Å": 1.85, "mean_Å": 1.9}, "W": {"count": 3, "shortest_Å": 2.52, "mean_Å": 2.76}}, "charge_e": 2.26, "volume_Å³": 6.9, "moment_μB": 0.0, "cell's_moment_μB": 0.2, "atoms_near": "N -1.58 0.67 -0.69; N 1.78 0.39 -0.42; N 0.11 -1.11 -1.51; N 0.04 1.27 1.56; W -0.32 -0.70 2.40; N -2.20 -0.70 1.49; Si -0.22 2.81 0.38; W 2.07 -1.54 -1.26; W -2.05 -1.08 -1.71; N -1.99 -2.40 -0.35; W 2.30 2.21 0.21; Si -0.60 -3.22 0.37; N 1.05 -3.23 -0.35; N -0.48 -2.74 2.04; Si 2.22 -0.92 2.54; W -3.27 0.90 0.84; N 0.68 1.41 -3.15; W 0.14 -0.47 -3.52"}, "host_atoms_displaced_over_1_Å_at_the_start": {}, "rise_in_the_cell's_pressure_on_insertion_GPa": 0.1, "estimated_change_at_a_relaxed_volume_eV": {"solution_energy": 0.0, "barrier": -0.03}, "at_the_top": {"neighbours": {"N": {"count": 1, "shortest_Å": 2.01, "mean_Å": 2.01}, "Si": {"count": 1, "shortest_Å": 2.3, "mean_Å": 2.3}, "W": {"count": 4, "shortest_Å": 2.33, "mean_Å": 2.6}}, "charge_e": null, "moment_μB": 0.0, "cell's_moment_μB": 0.6, "atoms_near": "N 0.58 1.31 -1.41; Si 1.25 0.41 1.89; W 0.62 -0.60 -2.16; W -1.68 0.30 1.66; W 2.51 0.76 -0.49; N -1.32 2.23 0.84; N -1.83 -1.81 1.14; N -0.44 -2.42 -1.40; N -1.31 -0.34 -2.54; N 2.47 -1.15 -1.09; W -0.04 -2.28 2.00; Si -2.02 -2.33 -0.54; W 2.50 -1.77 0.93; W 0.83 3.05 -0.68; W 0.02 2.48 2.31; N -3.46 0.31 0.58"}, "moving_most_across_the_top": "the guest", "at_the_end": {"neighbours": {"Si": {"count": 1, "shortest_Å": 2.33, "mean_Å": 2.33}, "W": {"count": 5, "shortest_Å": 2.5, "mean_Å": 2.57}}, "charge_e": -0.05, "volume_Å³": 14.3, "moment_μB": 0.0, "cell's_moment_μB": 0.2}, "jump_Å": 2.79, "neighbours_left_behind": 5, "other_atoms_that_moved_over_1_Å": ["Si 1.2"], "band": [[0.0, 0.0], [0.5, 0.64], [1.1, 1.13], [1.4, 1.44], [1.9, 1.62], [2.5, 0.88], [2.8, 0.64]], "other_bands'_tops_eV": ["1.62", "1.63", "1.86", "2.09", "1.88 (unfinished)"], "moved_with_spin": false, "rise_in_the_cell's_pressure_from_start_to_top_GPa": 1.24}}, {"cell": 3, "doubts": ["Some of these results are doubtful; see the notes after them."], "top_over_the_element_eV": {"PBEsol": -0.73, "RPBE": -0.17}, "host_settled_by_eV": {"r²SCAN": 0.23}, "in_r²SCAN": {"start's_distance_from_the_void_Å": 2.1, "at_the_start": {"neighbours": {"N": {"count": 2, "shortest_Å": 1.74, "mean_Å": 1.76}, "W": {"count": 5, "shortest_Å": 2.51, "mean_Å": 2.76}}, "charge_e": 1.5, "volume_Å³": 9.7, "moment_μB": 0.0, "cell's_moment_μB": 0.3, "atoms_near": "N -0.53 -1.58 -0.49; N 1.22 0.15 -1.30; W 1.45 -2.05 -0.01; W 0.39 2.11 1.51; W 1.57 -0.49 2.21; Si -0.76 -1.17 2.39; W -2.15 1.29 1.24; Si 1.64 1.83 -1.39; N -2.80 0.32 -0.38; N 0.67 2.88 -0.41; W -2.68 -1.30 0.82; N 2.38 1.39 1.44; W -0.15 -2.86 -2.01"}, "host_atoms_displaced_over_1_Å_at_the_start": {"N": 2, "W": 2}, "rise_in_the_cell's_pressure_on_insertion_GPa": 0.68, "estimated_change_at_a_relaxed_volume_eV": {"solution_energy": -0.01, "barrier": -0.02}, "at_the_top": {"neighbours": {"N": {"count": 2, "shortest_Å": 1.73, "mean_Å": 1.74}, "W": {"count": 4, "shortest_Å": 2.55, "mean_Å": 2.75}}, "charge_e": 1.58, "volume_Å³": 9.7, "moment_μB": 0.0, "cell's_moment_μB": 0.4, "atoms_near": "N 0.91 0.35 -1.43; N -0.95 -1.43 -0.35; W 0.59 -2.39 0.66; W 0.20 2.06 1.63; W 1.41 -0.40 2.32; Si 1.49 1.94 -1.32; Si -0.88 -1.11 2.56; N 0.43 2.90 -0.32; N -3.01 0.35 -0.14; W -2.35 1.27 1.47; N 2.22 1.43 1.63; W -2.77 -1.36 0.97; W 1.86 -1.15 -2.49; W -0.29 -2.91 -1.73"}, "moving_most_across_the_top": "W, 2.6 Å from the guest", "at_the_end": {"neighbours": {"N": {"count": 1, "shortest_Å": 1.73, "mean_Å": 1.73}, "Si": {"count": 1, "shortest_Å": 2.57, "mean_Å": 2.57}, "W": {"count": 4, "shortest_Å": 2.49, "mean_Å": 2.69}}, "charge_e": 0.69, "volume_Å³": 13.8, "moment_μB": 0.0}, "jump_Å": 2.02, "neighbours_left_behind": 4, "other_atoms_that_moved_over_1_Å": ["W 1.9"], "band": [[0.0, 0.0], [0.3, 1.38], [0.3, -0.42], [1.1, -0.79], [1.1, -0.68], [1.1, -0.97], [0.9, -0.93], [1.1, -0.97], [1.1, -0.99], [1.2, -0.6], [2.0, -0.06]], "band's_warnings": ["neb_end_point"], "other_bands'_tops_eV": ["1.41", "1.42", "1.44", "2.12 (unfinished)", "2.27 (unfinished)"], "moved_with_spin": false, "rise_in_the_cell's_pressure_from_start_to_top_GPa": 0.53}, "notes_on_the_results": {"doubts": ["The motion across the top is chiefly that of other atoms, so the barrier of the hopping atom's own step may differ.", "Between its ends the band dips 0.9 eV below both, so the barrier isn't that of leaving the lowest state on the way."]}}, {"cell": 3, "top_over_the_element_eV": {"r²SCAN": 2.59, "PBEsol": 2.22, "RPBE": 2.57}, "in_r²SCAN": {"start's_distance_from_the_void_Å": 0.7, "at_the_start": {"neighbours": {"N": {"count": 3, "shortest_Å": 1.77, "mean_Å": 1.79}, "W": {"count": 3, "shortest_Å": 2.7, "mean_Å": 2.78}}, "charge_e": 2.29, "volume_Å³": 7.0, "moment_μB": 0.0, "atoms_near": "N 0.70 -1.28 0.99; N -1.22 0.08 -1.31; N -0.89 1.18 1.03; W 0.92 2.33 1.02; W 1.93 1.45 -1.22; N -0.68 -2.60 -0.75; N 0.16 2.68 -0.85; Si -0.22 -2.73 0.87; N 2.53 1.13 0.82; W -1.94 2.10 -0.69; Si -0.52 0.02 -2.91; Si -1.33 0.83 2.67; Si 1.10 -1.07 2.69; N 2.65 -0.42 -1.62; N -0.42 -0.48 3.22; N 0.83 1.12 -3.02; Si 0.40 -2.78 -2.06; N 0.40 -1.43 -3.18"}, "host_atoms_displaced_over_1_Å_at_the_start": {}, "rise_in_the_cell's_pressure_on_insertion_GPa": 1.25, "estimated_change_at_a_relaxed_volume_eV": {"solution_energy": -0.02, "barrier": -0.03}, "at_the_top": {"neighbours": {"N": {"count": 2, "shortest_Å": 1.66, "mean_Å": 1.73}, "W": {"count": 2, "shortest_Å": 2.37, "mean_Å": 2.49}}, "charge_e": 1.8, "volume_Å³": 10.1, "moment_μB": 0.0, "atoms_near": "N -0.14 -1.34 0.97; N 1.34 1.05 0.59; W 0.87 1.65 -1.46; N 1.67 -0.24 -1.95; W -0.18 2.48 0.79; N -2.03 1.50 0.85; Si 0.08 -1.04 2.67; Si -1.25 -2.60 0.68; Si 2.17 -1.75 -1.20; N -1.72 -2.34 -0.93; N 2.74 -1.39 0.45; N -0.86 2.85 -1.07; N -1.47 -0.35 2.99; N 1.54 -0.22 3.00; N -2.63 0.71 -2.06; W 3.11 0.32 1.61; Si -0.66 -2.62 -2.26; Si -2.40 0.97 2.43; N -0.13 1.31 -3.31; N 0.03 2.27 2.75"}, "moving_most_across_the_top": "the guest", "at_the_end": {"neighbours": {"N": {"count": 4, "shortest_Å": 1.7, "mean_Å": 1.74}, "Si": {"count": 1, "shortest_Å": 2.64, "mean_Å": 2.64}, "W": {"count": 2, "shortest_Å": 2.77, "mean_Å": 2.79}}, "charge_e": 3.17, "volume_Å³": 3.3, "moment_μB": 0.0}, "jump_Å": 2.34, "neighbours_left_behind": 4, "other_atoms_that_moved_over_1_Å": ["N 1.5"], "band": [[0.0, 0.0], [0.2, 0.14], [0.3, 0.6], [0.3, 0.54], [0.3, 0.21], [1.1, 0.95], [1.8, 0.4], [2.3, -0.41]], "other_bands'_tops_eV": ["0.99", "1.00", "1.02", "1.02", "1.29 (unfinished)"], "moved_with_spin": false, "rise_in_the_cell's_pressure_from_start_to_top_GPa": 0.61}}], "run_times": ["a search for paths on the learned potential PET-MAD-S 1.6 (113 atoms): 10,627 s on 16 vCPUs (AMD EPYC).", "r²SCAN relaxations and elastic bands in our DFT code, for a guest in a void, 25 runs (113 atoms): 44 to 165 s each on one H100.", "searches for saddles and their ends with a learned potential, and not DFT, 13 runs (113 atoms): 64 to 268 s each on one shared H100.", "a search for paths on the learned potential PET-MAD-S 1.6, 6 runs (113 atoms): 1,246 to 3,162 s each on 4 vCPUs (AMD EPYC, Intel Xeon).", "searches for lower electronic states, and single points in r²SCAN, PBEsol and RPBE, in our DFT code, 8 runs (112 to 113 atoms): 33 to 125 s each on one H100.", "r²SCAN relaxation of an element's crystal in our DFT code (2 atoms): 6 s on 8 vCPUs (AMD EPYC).", "PBEsol relaxation of an element's crystal in our DFT code (2 atoms): 5 s on 8 vCPUs (AMD EPYC).", "RPBE relaxation of an element's crystal in our DFT code (2 atoms): 6 s on 8 vCPUs (AMD EPYC).", "searches for lower electronic states, and single points in r²SCAN, PBEsol and RPBE, in our DFT code, 2 runs (112 atoms): 36 to 47 s each on one H200."]}